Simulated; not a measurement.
{"series": "Ions by the loss of X from Ni(EtCp)X, in the gas", "what_changes": "the ligand X", "about": "These values are gathered from the members' own records, and the series may have further members that aren't given here. A pair of members is compared in the methods that have both. The methods disagree on it if two put it in opposite orders, each by more than any stated margin, and it's otherwise too close to tell if one is within that margin. Signs are counted likewise. A percentage is null where the mean size is within the margin. Agreement between methods doesn't show that they're right.", "quantities": [{"quantity": "the threshold at 0 K of dissociative attachment, with the electron on what is lost, in eV", "methods_and_checks": ["A threshold is the least energy that an electron has to bring for the parts at rest, with no barrier or resonance calculated, and a negative one means that the step gives out energy. Single points in PySCF, in a triple-zeta basis with diffuse functions (quadruple zeta for CCSD(T)), on ωB97X-D3(BJ) structures, with a shared spin–orbit shift and, unless the value is vertical, zero-point energy. A member may never have been made. Each ion has the lowest form that any start reached. Other isomers weren't searched for, and may lie lower. Thresholds of attachment aren't checked against measurements."], "members": [{"member": "e⁻ + Ni(EtCp)2 → Ni(EtCp) + EtCp⁻ (X = EtCp, ethylcyclopentadienyl)", "ωB97M-V": 1.79, "PBE0-D3(BJ)": 1.91, "r²SCAN-D4": 2.24, "B2GP-PLYP-D3(BJ)": 1.36}, {"member": "e⁻ + Ni(EtCp)H → Ni(EtCp) + H⁻ (X = H)", "ωB97M-V": 2.06, "PBE0-D3(BJ)": 2.3, "r²SCAN-D4": 2.52, "B2GP-PLYP-D3(BJ)": 1.74, "CCSD(T)": 2.1}, {"member": "e⁻ + Ni(EtCp)F → Ni(EtCp) + F⁻ (X = F)", "ωB97M-V": 1.85, "PBE0-D3(BJ)": 2.01, "r²SCAN-D4": 2.31, "B2GP-PLYP-D3(BJ)": 1.33}, {"member": "e⁻ + Ni(EtCp)(OH) → Ni(EtCp) + OH⁻ (X = OH, hydroxo)", "ωB97M-V": 2.33, "PBE0-D3(BJ)": 2.53, "r²SCAN-D4": 2.8, "B2GP-PLYP-D3(BJ)": 1.83}], "agreement": {"margin": 0.05, "all methods": {"on_each_member's_sign": {"agree": 4, "disagree": 0}, "on_each_pair's_order": {"agree": 5, "disagree": 0, "too_close_to_tell": 1}}, "PBE0-D3(BJ) against ωB97M-V": {"on_each_member's_sign": {"agree": 4, "disagree": 0}, "on_each_pair's_order": {"agree": 6, "disagree": 0}, "mean_difference": 0.18, "mean_absolute_difference_as_percent_of_the_mean_size": 9.0, "mean_absolute_difference_in_changes_between_members_as_percent_of_their_mean_size": 21.9}, "r²SCAN-D4 against ωB97M-V": {"on_each_member's_sign": {"agree": 4, "disagree": 0}, "on_each_pair's_order": {"agree": 6, "disagree": 0}, "mean_difference": 0.46, "mean_absolute_difference_as_percent_of_the_mean_size": 22.9, "mean_absolute_difference_in_changes_between_members_as_percent_of_their_mean_size": 3.3}, "B2GP-PLYP-D3(BJ) against ωB97M-V": {"on_each_member's_sign": {"agree": 4, "disagree": 0}, "on_each_pair's_order": {"agree": 5, "disagree": 0, "too_close_to_tell": 1}, "mean_difference": -0.443, "mean_absolute_difference_as_percent_of_the_mean_size": 22.0, "mean_absolute_difference_in_changes_between_members_as_percent_of_their_mean_size": 36.6}}}, {"quantity": "the threshold at 0 K of dissociative ionisation, in eV", "methods_and_checks": ["A threshold is the least energy that an electron has to bring for the parts at rest, with no barrier or resonance calculated, and a negative one means that the step gives out energy. Single points in PySCF, in a triple-zeta basis with diffuse functions (quadruple zeta for CCSD(T)), on ωB97X-D3(BJ) structures, with a shared spin–orbit shift and, unless the value is vertical, zero-point energy. A member may never have been made. Each ion has the lowest form that any start reached. Other isomers weren't searched for, and may lie lower. The check that follows covers only the members that are marked as within it. On 16 measured thresholds of dissociative ionisation (of halomethanes, three hydrides and three carbonyls), ωB97M-V is off by a mean of 0.25 eV (2.1%), which passes the limit of 3% that was set beforehand, as do its trends."], "members": [{"member": "e⁻ + Ni(EtCp)2 → Ni(EtCp)⁺ + EtCp + 2 e⁻ (X = EtCp, ethylcyclopentadienyl)", "note": "The methods disagree on the spin of Ni(EtCp)⁺: the singlet is lower in B2GP-PLYP-D3(BJ), by up to 0.13 eV. The relaxed Ni(EtCp)⁺ is taken as the triplet in every method. ", "ωB97M-V": 10.13, "PBE0-D3(BJ)": 10.03, "r²SCAN-D4": 10.14, "B2GP-PLYP-D3(BJ)": 10.27}, {"member": "e⁻ + Ni(EtCp)H → Ni(EtCp)⁺ + H + 2 e⁻ (X = H)", "note": "The methods disagree on the spin of Ni(EtCp)⁺: the singlet is lower in B2GP-PLYP-D3(BJ), by up to 0.13 eV. The relaxed Ni(EtCp)⁺ is taken as the triplet in every method. ", "ωB97M-V": 9.5, "PBE0-D3(BJ)": 9.38, "r²SCAN-D4": 9.53, "B2GP-PLYP-D3(BJ)": 9.44, "CCSD(T)": 9.52}, {"member": "e⁻ + Ni(EtCp)F → Ni(EtCp)⁺ + F + 2 e⁻ (X = F)", "note": "The methods disagree on the spin of Ni(EtCp)⁺: the singlet is lower in B2GP-PLYP-D3(BJ), by up to 0.13 eV. The relaxed Ni(EtCp)⁺ is taken as the triplet in every method. ", "ωB97M-V": 11.86, "PBE0-D3(BJ)": 11.74, "r²SCAN-D4": 11.93, "B2GP-PLYP-D3(BJ)": 11.87}, {"member": "e⁻ + Ni(EtCp)(OH) → Ni(EtCp)⁺ + OH + 2 e⁻ (X = OH, hydroxo)", "note": "The methods disagree on the spin of Ni(EtCp)⁺: the singlet is lower in B2GP-PLYP-D3(BJ), by up to 0.13 eV. The relaxed Ni(EtCp)⁺ is taken as the triplet in every method. ", "ωB97M-V": 10.7, "PBE0-D3(BJ)": 10.61, "r²SCAN-D4": 10.74, "B2GP-PLYP-D3(BJ)": 10.75}], "agreement": {"margin": 0.05, "all methods": {"on_each_member's_sign": {"agree": 4, "disagree": 0}, "on_each_pair's_order": {"agree": 6, "disagree": 0}}, "PBE0-D3(BJ) against ωB97M-V": {"on_each_member's_sign": {"agree": 4, "disagree": 0}, "on_each_pair's_order": {"agree": 6, "disagree": 0}, "mean_difference": -0.107, "mean_absolute_difference_as_percent_of_the_mean_size": 1.0, "mean_absolute_difference_in_changes_between_members_as_percent_of_their_mean_size": 1.4}, "r²SCAN-D4 against ωB97M-V": {"on_each_member's_sign": {"agree": 4, "disagree": 0}, "on_each_pair's_order": {"agree": 6, "disagree": 0}, "mean_difference": 0.0375, "mean_absolute_difference_as_percent_of_the_mean_size": 0.4, "mean_absolute_difference_in_changes_between_members_as_percent_of_their_mean_size": 2.5}, "B2GP-PLYP-D3(BJ) against ωB97M-V": {"on_each_member's_sign": {"agree": 4, "disagree": 0}, "on_each_pair's_order": {"agree": 6, "disagree": 0}, "mean_difference": 0.035, "mean_absolute_difference_as_percent_of_the_mean_size": 0.6, "mean_absolute_difference_in_changes_between_members_as_percent_of_their_mean_size": 8.4}}}, {"quantity": "the threshold at 0 K of dissociative attachment, with the electron on what remains, in eV", "methods_and_checks": ["A threshold is the least energy that an electron has to bring for the parts at rest, with no barrier or resonance calculated, and a negative one means that the step gives out energy. Single points in PySCF, in a triple-zeta basis with diffuse functions (quadruple zeta for CCSD(T)), on ωB97X-D3(BJ) structures, with a shared spin–orbit shift and, unless the value is vertical, zero-point energy. A member may never have been made. Each ion has the lowest form that any start reached. Other isomers weren't searched for, and may lie lower. Thresholds of attachment aren't checked against measurements."], "members": [{"member": "e⁻ + Ni(EtCp)2 → Ni(EtCp)⁻ + EtCp (X = EtCp, ethylcyclopentadienyl)", "note": "The singlet of Ni(EtCp)⁻ lies too close to its triplet to be sure of its spin.", "ωB97M-V": 2.87, "PBE0-D3(BJ)": 2.79, "r²SCAN-D4": 2.94, "B2GP-PLYP-D3(BJ)": 2.4}, {"member": "e⁻ + Ni(EtCp)H → Ni(EtCp)⁻ + H (X = H)", "note": "The singlet of Ni(EtCp)⁻ lies too close to its triplet to be sure of its spin.", "ωB97M-V": 2.24, "PBE0-D3(BJ)": 2.15, "r²SCAN-D4": 2.33, "B2GP-PLYP-D3(BJ)": 1.57, "CCSD(T)": 2.13}, {"member": "e⁻ + Ni(EtCp)F → Ni(EtCp)⁻ + F (X = F)", "note": "The singlet of Ni(EtCp)⁻ lies too close to its triplet to be sure of its spin.", "ωB97M-V": 4.6, "PBE0-D3(BJ)": 4.5, "r²SCAN-D4": 4.73, "B2GP-PLYP-D3(BJ)": 4.0}, {"member": "e⁻ + Ni(EtCp)(OH) → Ni(EtCp)⁻ + OH (X = OH, hydroxo)", "note": "The singlet of Ni(EtCp)⁻ lies too close to its triplet to be sure of its spin.", "ωB97M-V": 3.45, "PBE0-D3(BJ)": 3.37, "r²SCAN-D4": 3.54, "B2GP-PLYP-D3(BJ)": 2.88}], "agreement": {"margin": 0.05, "all methods": {"on_each_member's_sign": {"agree": 4, "disagree": 0}, "on_each_pair's_order": {"agree": 6, "disagree": 0}}, "PBE0-D3(BJ) against ωB97M-V": {"on_each_member's_sign": {"agree": 4, "disagree": 0}, "on_each_pair's_order": {"agree": 6, "disagree": 0}, "mean_difference": -0.0875, "mean_absolute_difference_as_percent_of_the_mean_size": 2.7, "mean_absolute_difference_in_changes_between_members_as_percent_of_their_mean_size": 0.9}, "r²SCAN-D4 against ωB97M-V": {"on_each_member's_sign": {"agree": 4, "disagree": 0}, "on_each_pair's_order": {"agree": 6, "disagree": 0}, "mean_difference": 0.095, "mean_absolute_difference_as_percent_of_the_mean_size": 2.9, "mean_absolute_difference_in_changes_between_members_as_percent_of_their_mean_size": 2.3}, "B2GP-PLYP-D3(BJ) against ωB97M-V": {"on_each_member's_sign": {"agree": 4, "disagree": 0}, "on_each_pair's_order": {"agree": 6, "disagree": 0}, "mean_difference": -0.578, "mean_absolute_difference_as_percent_of_the_mean_size": 17.6, "mean_absolute_difference_in_changes_between_members_as_percent_of_their_mean_size": 8.2}}}]}